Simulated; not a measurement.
{"formula": "HfZr2Pd", "space_group": "P4/mmm", "property": "orbital make-up of the electronic states", "method": {"name": "r²SCAN, with Löwdin's projections of the states", "program": "our DFT code", "known_error": "In our tests on 61 crystals, our DFT code and VASP agreed within 0.05 eV on a centre and 1 point on a share nine times in ten, but another choice of orbitals often changes a share by 10 to 60% of itself, and typically moves a centre by 0.1 eV, or by 0.3 for an early metal's d and 0.7 for a metal's p."}, "notes": ["Our DFT code projects the states on free atoms' orbitals, made orthogonal by Löwdin's method, and our own script averages over energy, so counts and shares are approximate.", "A shell's centre is the mean energy of the middle 80% of its filled states, over all its element's atoms, and its marks are the means around their 10% and 90% points. Its count includes its share of the bonds, so a formally empty shell has one too.", "Energies are from the Fermi level, and states are counted down to −12 eV, or −17 for Hf 5d and Zr 4d. A shell may have gaps between its marks, so its centre is a mean and needn't be a level. Weight in a distant band can pull a mark far out, and the centre too.", "Densities of states are of both spins, and are converged to about 5%, except beside narrow peaks and in dips. Those at the Fermi level are averaged over about 0.1 eV, so beside a steep edge they take in its tail.", "The rest of the states lies in shells that aren't named, such as most elements' outer s, or in no orbital, as between the atoms. Most metals' empty p shells aren't projected on, so their neighbours' counts and shares take in part of that weight.", "These states are calculated without spin–orbit coupling, which would split Hf 5d."], "values": {"filled_shells": {"Hf 5d": {"electrons_per_atom": 3.1, "centre_eV": -1.31, "lower_mark_eV": -3.0, "upper_mark_eV": -0.4}, "Zr 4d": {"electrons_per_atom": 3.0, "centre_eV": -1.71, "lower_mark_eV": -4.1, "upper_mark_eV": -0.3}, "Pd 4d": {"electrons_per_atom": 9.2, "centre_eV": -3.74, "lower_mark_eV": -4.5, "upper_mark_eV": -2.2}}, "states_at_the_fermi_level_per_eV_per_atom": 0.84, "mean_states_per_eV_per_atom_in_ranges_from_the_fermi_level": {"−1.5 to 0 eV": 1.13, "−0.3 to 0 eV": 0.89, "0 to 0.3 eV": 0.88, "0 to 1.5 eV": 0.95}, "shares_at_the_fermi_level_percent": {"Zr 4d": 59, "Hf 5d": 17, "Pd 4d": 7, "the rest": 17}, "states_at_the_fermi_level_per_eV_per_atom_of_its_element": {"Hf 5d": 0.58, "Zr 4d": 0.99, "Pd 4d": 0.23}}, "structure": {"cell": {"a": 3.276, "c": 7.626}, "sites": [["Hf", "1a", 0, 0, 0], ["Zr", "2h", 0.5, 0.5, 0.2716], ["Pd", "1b", 0, 0, 0.5]], "relaxed_in": "r²SCAN", "starting_structure": "a calculated one from the Alexandria database"}, "ground_state": {"method": "r²SCAN", "program": "our DFT code", "energy_above_hull_meV_per_atom": 33, "magnetic_order": "none"}, "notes_on_the_results": {"notes": ["Within 1.5 eV of the Fermi level the density of states, per eV and atom and averaged over about 0.1 eV, is highest (1.42) at +1.10 eV. Within 1.5 eV of the Fermi level it is lowest (0.61) at +0.45 eV."]}, "run_times": {"this_property": ["Our DFT code, r²SCAN single point with density of states (4 atoms, 605 k-points, 3,600-point k-mesh for the density of states): 25 s on 4 vCPUs (AMD EPYC)."]}}